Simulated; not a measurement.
{"formula": "Sc2PdB6", "space_group": "Pbam", "property": "plasma frequency and Fermi velocity", "method": {"name": "r²SCAN", "program": "The DFT code and BoltzTraP2 26.3.1", "known_error": "In our tests on 28 metals, its plasma frequencies missed the measured ones by 13% in the median and were mostly too high, most of all in the magnets Fe and FeSn, at 1.7 and 2.6 times the measured."}, "notes": ["BoltzTraP2 interpolated the bands from 1862 irreducible k-points. The sums over the Fermi surface are at 300 K, without spin–orbit coupling. The plasma frequency is Drude's, unscreened. All electrons are taken to have one mean free path λ, which isn't calculated. Correlations that make electrons heavier are left out."], "structure": {"cell": {"a": 8.939, "b": 11.227, "c": 3.503}, "sites": [["Sc", "4g", 0.0545, 0.1272, 0], ["Sc", "4g", 0.177, 0.4148, 0], ["Pd", "4g", 0.1434, 0.6811, 0], ["B", "4h", 0.0185, 0.2877, 0.5], ["B", "4h", 0.0543, 0.5622, 0.5], ["B", "4h", 0.1009, 0.9734, 0.5], ["B", "4h", 0.1355, 0.8213, 0.5], ["B", "4h", 0.2004, 0.2417, 0.5], ["B", "4h", 0.2477, 0.0772, 0.5]], "relaxed_in": "r²SCAN", "starting_structure": "a calculated one from the Open Quantum Materials Database"}, "values": {"plasma_frequency_eV": 2.59, "rms_fermi_velocity_1e5_m_per_s": 2.9, "resistivity_times_mean_free_path_1e-16_ohm_m2": 22.8, "lowest_plasma_frequency_eV": 2.01, "highest_plasma_frequency_eV": 3.36, "resistivity_times_mean_free_path_along_best_axis_1e-16_ohm_m2": 14.3, "resistivity_times_mean_free_path_along_worst_axis_1e-16_ohm_m2": 36.4}, "ground_state": {"method": "r²SCAN", "program": "dft", "energy_above_hull_meV_per_atom": 18, "magnetic_order": "none"}, "notes_on_the_results": {"notes": ["The plasma frequency is 3.36 eV along c, 2.19 along b and 2.01 along a, with a root mean square of 2.59. On their own k-mesh, these sums have 0.30 states per eV and atom at the Fermi level.", "The resistivity times λ is 14.3 × 10⁻¹⁶ Ω m² along c, 29.5 along b and 36.4 along a, with a harmonic mean of 22.8."]}, "run_times": {"this_property": ["r²SCAN single point with band energies, 11 runs (36 atoms, 144 k-points): from 20 s (bands at 50 k-points) to 74 s (bands at 750 k-points) on 16 vCPUs, summing to 8.7 min.", "BoltzTraP2, band interpolation and Boltzmann transport, 5 runs (36 atoms): from 4 s (11 bands, 50 irreducible k-points) to 22 s (12 bands, 1,862 irreducible k-points) on 4 vCPUs (AMD EPYC), summing to 41 s.", "Together these used 2.4 vCPU-hours."]}}